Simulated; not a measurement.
{"formula": "Y4Se7", "space_group": "P-42m", "property": "band gap", "method": {"name": "HSE06, without phonons or spin–orbit coupling", "program": "dft", "known_error": "In our tests HSE06 closed several narrow gaps, of up to 0.3 eV, and an optical one of 0.75 eV. A zero can also be false where the real crystal has a lower symmetry."}, "notes": ["The calculation keeps the crystal's symmetry, so it could miss a gap that needs orbitals or charges to order, or atoms to pair."], "structure": {"cell": {"a": 5.672, "c": 8.248}, "sites": [["Y", "4n", 0.245, 0.245, 0.2711], ["Se", "1a", 0, 0, 0], ["Se", "2e", 0.5, 0, 0], ["Se", "4n", 0.2536, 0.2536, 0.6333]], "relaxed_in": "r²SCAN", "starting_structure": "a calculated one, made by putting other elements into a structure from the Materials Project or the Crystallography Open Database and relaxing it with the learned potential PET-OMat"}, "values": {"band_gap_eV": 0.0}, "ground_state": {"method": "r²SCAN", "program": "dft", "energy_above_hull_meV_per_atom": 42, "band_gap_eV": 0.0, "magnetic_order": "none"}, "run_times": {"this_property": ["HSE06 single point with band energies (11 atoms, 64 k-points, bands at 4 k-points): 36 s on 16 vCPUs (AMD EPYC)."]}}